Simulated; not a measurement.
{"series": "Capture at the levels of Li_Zn–Zn_Ga in crystalline InGaZnO₄, with Ga and Zn ordered in rows", "what_changes": "the charge", "about": "These values are gathered from the members' own records, and the series may have further members that aren't given here. A pair of members is compared in the methods that have both. The methods disagree on it if two put it in opposite orders, each by more than any stated margin, and it's otherwise too close to tell if one is within that margin. Signs are counted likewise. A percentage is null where the mean size is within the margin. Agreement between methods doesn't show that they're right.", "quantities": [{"quantity": "the level above the valence band, in eV", "methods_and_checks": ["DFT, in supercells of 120 to 224 sites, with the screened hybrid HSE06, r²SCAN with 1/ε∞ of exact exchange (DD-r²SCAN), the middle-range hybrid HISS and plain r²SCAN. Each has its own band edges and its own curves, along the line between the two charges' minima. A small v is a vacancy. HSE06's levels passed their lab check, missing 55 measured ones, mostly in Si, Ge and GaN, by 0.13 eV on average (10% of the gap), while HISS's and r²SCAN's failed it. HSE06's differences within a host missed by 0.14 eV, nearly their own mean size, its only three in oxides were about 0.4 eV too shallow, and no gate oxide or silicon nitride was checked."], "members": [{"member": "(+1/0)", "note": "Its own record has further notes. Its +1 is a form that was reached from a neighbouring charge, 0.31 eV (10% of the gap) under the search's, and other members may have such a form uncounted. It's outside the gap in r²SCAN."}, {"member": "(-1/-2)", "note": "Its own record has further notes.", "HSE06": 1.24, "DD-r²SCAN": 1.94, "HISS": 1.85, "r²SCAN": 0.37}]}, {"quantity": "the mean of the two charges' relaxation energies, in eV", "methods_and_checks": ["DFT, in supercells of 120 to 224 sites, with the screened hybrid HSE06, r²SCAN with 1/ε∞ of exact exchange (DD-r²SCAN), the middle-range hybrid HISS and plain r²SCAN. Each has its own band edges and its own curves, along the line between the two charges' minima. A small v is a vacancy. These missed their lab check: 20 in HSE06, mostly in GaN, were too large by 0.17 eV on average (53% of their mean), as an offset and not a factor, though changes within a host were good to 28%."], "members": [{"member": "(+1/0)", "note": "Its own record has further notes. Its +1 is a form that was reached from a neighbouring charge, 0.31 eV (10% of the gap) under the search's, and other members may have such a form uncounted. HSE06's, DD-r²SCAN's, HISS's and r²SCAN's rest on an extended curve."}, {"member": "(-1/-2)", "note": "Its own record has further notes. r²SCAN's rests on an extended curve.", "HSE06": 1.27, "HISS": 1.58, "r²SCAN": 1.12}]}, {"quantity": "the classical barrier to capturing an electron, in eV, where the level is in the gap and the curves give one under 2.5", "methods_and_checks": ["DFT, in supercells of 120 to 224 sites, with the screened hybrid HSE06, r²SCAN with 1/ε∞ of exact exchange (DD-r²SCAN), the middle-range hybrid HISS and plain r²SCAN. Each has its own band edges and its own curves, along the line between the two charges' minima. A small v is a vacancy. These missed their lab check: half of 16 in HSE06 were 0.12 to 2.3 eV where the measured activation energy is under 0.09, so a high one doesn't show that the real capture is slow."], "members": [{"member": "(+1/0)", "note": "Its own record has further notes. Its +1 is a form that was reached from a neighbouring charge, 0.31 eV (10% of the gap) under the search's, and other members may have such a form uncounted."}, {"member": "(-1/-2)", "note": "Its own record has further notes.", "HSE06": 0.01, "DD-r²SCAN": 0.05, "r²SCAN": 0.0}]}, {"quantity": "the classical barrier to capturing a hole, in eV, where the level is in the gap and the curves give one under 2.5", "methods_and_checks": ["DFT, in supercells of 120 to 224 sites, with the screened hybrid HSE06, r²SCAN with 1/ε∞ of exact exchange (DD-r²SCAN), the middle-range hybrid HISS and plain r²SCAN. Each has its own band edges and its own curves, along the line between the two charges' minima. A small v is a vacancy. These missed their lab check: half of 16 in HSE06 were 0.12 to 2.3 eV where the measured activation energy is under 0.09, so a high one doesn't show that the real capture is slow."], "members": [{"member": "(+1/0)", "note": "Its own record has further notes. Its +1 is a form that was reached from a neighbouring charge, 0.31 eV (10% of the gap) under the search's, and other members may have such a form uncounted. HSE06's and DD-r²SCAN's rest on an extended curve."}, {"member": "(-1/-2)", "note": "Its own record has further notes. HSE06's, DD-r²SCAN's, HISS's and r²SCAN's rest on an extended curve.", "HSE06": 0.01, "DD-r²SCAN": 0.03, "HISS": 0.01}]}]}